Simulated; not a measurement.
{"formula": "MnZn6Ga2", "space_group": "C2/m", "property": "electric field gradients and quadrupole couplings", "method": {"name": "r²SCAN", "program": "dft", "known_error": "In our tests on 74 crystals, none a known magnet or with a U, 83 quadrupole couplings lay typically 10% from the measured ones, but small ones can be far off, and in four salts with nearly degenerate d orbitals Fe's Mössbauer splittings were mostly 1.6 to 3 times too large."}, "notes": ["The gradients are for atoms at rest. Vzz is the tensor's principal value of largest size. A coupling is the size of eQVzz/h, for the isotope's tabulated quadrupole moment Q (Stone, IAEA, INDC(NDS)-0833, 2021). A site's number counts its element's sites in the structure's order.", "The gradients are those of the magnetic state, whose order, uneven filling of the orbitals or slight distortion can give a site a gradient or an asymmetry that the structure's symmetry forbids. Where it makes a site's atoms differ, the largest is given. An NQR line leaves out the hyperfine field of that order, which would split it.", "The remaining notes are on the crystal's structure and ground state.", "r²SCAN can give a metal moments that are too large, or that the real one lacks, and can choose the wrong order."], "caution": "Some of these results are doubtful; see the notes after them.", "structure": {"cell": {"a": 11.661, "b": 3.86, "c": 6.128, "beta": 107.87}, "sites": [["Mn", "2a", 0, 0, 0], ["Zn", "4i", 0.1133, 0, 0.6649], ["Zn", "4i", 0.2242, 0, 0.3351], ["Zn", "4i", 0.3289, 0, -0.0047], ["Ga", "4i", 0.4459, 0, 0.6746]], "relaxed_in": "r²SCAN", "starting_structure": "a calculated one from the Alexandria database"}, "values": {"sites": {"Mn": {"Vzz_1e21_V_per_m2": 0.6, "asymmetry": 0.72, "isotope": "55Mn", "quadrupole_coupling_size_MHz": 4.8, "highest_NQR_line_MHz": 1.33}, "Zn1": {"Vzz_1e21_V_per_m2": -1.92, "asymmetry": 0.36, "isotope": "67Zn", "quadrupole_coupling_size_MHz": 5.66, "highest_NQR_line_MHz": 1.66}, "Zn2": {"Vzz_1e21_V_per_m2": -1.15, "asymmetry": 0.42, "isotope": "67Zn", "quadrupole_coupling_size_MHz": 3.39, "highest_NQR_line_MHz": 0.984}, "Zn3": {"Vzz_1e21_V_per_m2": 1.14, "asymmetry": 0.91, "isotope": "67Zn", "quadrupole_coupling_size_MHz": 3.36, "highest_NQR_line_MHz": 0.903}, "Ga": {"Vzz_1e21_V_per_m2": 3.97, "asymmetry": 0.15, "Vzz_axis": "at 85° to its shortest bond (to Mn)", "isotope": "69Ga", "quadrupole_coupling_size_MHz": 16.4, "highest_NQR_line_MHz": 8.23}}}, "ground_state": {"method": "r²SCAN", "program": "dft", "energy_above_hull_meV_per_atom": 58, "magnetic_order": "antiferromagnetic"}, "notes_on_the_results": {"notes": ["By Löwdin's projections, Ga's p orbital along the axis of Vzz holds 1.03 electrons, and the two across it 1.08 each on average. These counts move charge from anions to cations, so they compare only between sites with like neighbours, and to about 0.03 electron. In our tests an imbalance of under 0.2 electron followed the gradient poorly.", "At Mn, Zn1, Zn2 and Zn3, a coarser mesh of k-points may change the gradient by up to a quarter, or by 0.04 × 10²¹ V/m² where it is small.", "Where the asymmetry is near 1, Vzz's sign and axis say little.", "The remaining notes are on the crystal's structure and ground state.", "In its magnetic order, a distortion strains the crystal by up to 0.7%, which is averaged out in the structure that is given."]}, "run_times": {"this_property": ["r²SCAN single point with electric field gradients, 2 runs (18 atoms, spin-polarised): 75 s (336 k-points) and 3.0 min (847 k-points) on 16 vCPUs (AMD EPYC).", "r²SCAN single point (18 atoms, 336 k-points, spin-polarised): 1.8 min on 16 vCPUs (AMD EPYC).", "Together these used 95 vCPU-minutes."]}}